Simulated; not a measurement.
{"formula": "La5CoAl2", "space_group": "Pbam", "property": "plasma frequency and Fermi velocity", "method": {"name": "r²SCAN", "program": "The DFT code and BoltzTraP2 26.3.1", "known_error": "In our tests on 28 metals, its plasma frequencies missed the measured ones by 13% in the median and were mostly too high, most of all in the magnets Fe and FeSn, at 1.7 and 2.6 times the measured."}, "notes": ["BoltzTraP2 interpolated the bands from 540 irreducible k-points. The sums over the Fermi surface are at 300 K, without spin–orbit coupling. The plasma frequency is Drude's, unscreened. All electrons are taken to have one mean free path λ, which isn't calculated. Correlations that make electrons heavier are left out.", "The remaining notes are on the crystal's structure and ground state.", "r²SCAN puts the magnetic metals Cr, Fe and Co too low in energy beside many of their compounds, so one that has been made can seem unstable, most of all where that element is among its competing phases."], "values": {"plasma_frequency_eV": 2.07, "rms_fermi_velocity_1e5_m_per_s": 2.3, "resistivity_times_mean_free_path_1e-16_ohm_m2": 28.7, "lowest_plasma_frequency_eV": 1.77, "highest_plasma_frequency_eV": 2.25, "resistivity_times_mean_free_path_along_best_axis_1e-16_ohm_m2": 25.3, "resistivity_times_mean_free_path_along_worst_axis_1e-16_ohm_m2": 36.1}, "structure": {"cell": {"a": 8.118, "b": 12.046, "c": 4.896}, "sites": [["La", "2a", 0, 0, 0], ["La", "4g", 0.1276, 0.307, 0], ["La", "4h", 0.185, 0.573, 0.5], ["Co", "2c", 0, 0.5, 0], ["Al", "4h", 0.0793, 0.8369, 0.5]], "relaxed_in": "r²SCAN", "starting_structure": "a calculated one from the Alexandria database"}, "ground_state": {"method": "r²SCAN", "program": "dft", "energy_above_hull_meV_per_atom": 73, "magnetic_order": "none"}, "notes_on_the_results": {"notes": ["The plasma frequency is 2.25 eV along b, 2.15 along c and 1.77 along a, with a root mean square of 2.07. On their own k-mesh, these sums have 0.92 states per eV and atom at the Fermi level.", "The resistivity times λ is 25.3 × 10⁻¹⁶ Ω m² along b, 26.7 along c and 36.1 along a, with a harmonic mean of 28.7."]}, "run_times": {"this_property": ["r²SCAN single point with band energies, 7 runs (16 atoms, 108 k-points): from 20 s (bands at 40 k-points) to 65 s (bands at 540 k-points) on 16 vCPUs (AMD EPYC), summing to 5.3 min.", "BoltzTraP2, band interpolation and Boltzmann transport, 4 runs (16 atoms, 12 bands): from 3 s (40 irreducible k-points) to 6 s (540 irreducible k-points) on 4 vCPUs (AMD EPYC), summing to 16 s.", "Together these used 87 vCPU-minutes."]}}